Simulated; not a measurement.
{"formula": "Y2GaSi2", "space_group": "C2/m", "property": "optical response and colour of a metal", "method": {"name": "r²SCAN", "program": "dft", "known_error": "In our tests on 21 metals, its reflectance near 633 nm missed the measured one by 4 percentage points in the median, but by 19 to 28 in copper, TiN and AuAl₂, and in an earlier test by 38 in VN."}, "notes": ["The spectrum is that of independent particles, without local fields or spin–orbit coupling. The free electrons' damping isn't calculated, but taken as 0.1 eV. The transitions between bands are smeared by 0.1 eV, and their lifetimes, which would smooth peaks and dips, are left out.", "A reflectance is a flat surface's at normal incidence, and the colour is that of its mirror reflection in daylight. They and ε are means over polarisations. The film is free-standing and has that mean ε, and the sunlight is AM1.5G. The sphere is far smaller than the wavelength, and a value for a range is a mean over photon energy.", "The lowest plasmon is taken as the first energy at which ε₁ rises through zero with an ε₂ under 2, or under 5 if that zero is sharp. The strongest peak of energy loss can lie far higher. Over 8 eV ε₁ often grazes zero, so the plasmon can be many eV wide, and another zero could have counted. Its energy hasn't been tested against measurement."], "values": {"unscreened_plasma_energy_of_free_electrons_eV": 2.88, "least_unscreened_plasma_energy_over_polarisations_eV": 2.5, "polarisation_of_plasmon_and_onset": "in the direction in which the crystal conducts best", "lowest_plasmon_eV": 15.03, "interband_onset_eV": null, "reflectance_percent": {"450 nm": 47, "550 nm": 49, "633 nm": 50, "650 nm": 51}, "permittivity_at_633_nm": {"ε1": 2.6, "ε2": 18}, "interband_ε2": {"0.5 eV": 44, "0.75 eV": 38, "1 eV": 30, "1.25 eV": 25, "1.5 eV": 23, "2 eV": 18, "3 eV": 15, "5 eV": 9.4}, "colour_CIELAB": {"L*": 75, "a*": 0, "b*": 1, "C*": 1}, "sunlight_absorbed_by_an_opaque_piece_percent": 47, "daylight_through_a_10_nm_film_percent": 25, "width_of_hyperbolic_range_eV": 0.0, "absorption_of_a_small_sphere_in_water_um2_per_um3": {"400 to 700 nm": 14, "700 to 1350 nm": 5.3}, "mean_interband_ε2_from_800_to_2500_nm": 31}, "structure": {"cell": {"a": 10.669, "b": 4.145, "c": 10.438, "beta": 116.76}, "sites": [["Y", "4i", 0.1034, 0, 0.4064], ["Y", "4i", 0.2943, 0, 0.8523], ["Ga", "4i", 0.4381, 0, 0.1924], ["Si", "4i", 0.0344, 0, 0.9101], ["Si", "4i", 0.3777, 0, 0.3911]], "relaxed_in": "r²SCAN", "starting_structure": "a calculated one from the Alexandria database"}, "ground_state": {"method": "r²SCAN", "program": "dft", "energy_above_hull_meV_per_atom": 47, "magnetic_order": "none"}, "notes_on_the_results": {"notes": ["The free electrons' plasma energy is 2.88 eV (3.4 at 15° from c, 2.7 at 42° from a and 2.5 along b). The plasmon is given for light polarised in the direction in which the crystal conducts best. That polarisation's ε₁ first rises through zero at 0.65 eV, but with an ε₂ of 51 that is too damped to count as a plasmon. The lowest zero that is sharp, or has little loss, is the plasmon at 15.03 eV.", "For light polarised in the direction in which the crystal conducts best, the ε₂ of the transitions between bands is already over 1 at 0.3 eV, the lowest energy that is looked at, so no onset is given. A clear window, in which it stays under 1 just above the plasmon, is looked for only where the plasmon lies under 5 eV.", "At 633 nm, depending on the polarisation, the reflectance runs from 48 to 52%, a contrast of 4 points.", "The absorption of a small sphere of it in water has no strong, clear peak between 0.5 and 5 eV, but rises to 54 μm² per μm³ by 5 eV. The sphere's plasmon needs ε₁ near −3.5 and a small ε₂.", "From 2.39 eV to 3.68 eV, ε₁ is negative for one polarisation and positive for another, and that is the widest of several such stretches. But to count as hyperbolic it has to be larger in size than ε₂ in both, and no such range is 0.05 eV wide. Within that stretch it comes nearest at 2.60 eV, where ε is −2.4 + 17i at 49° from c and 4.8 + 15i along b."]}, "run_times": {"this_property": ["r²SCAN single point with independent-particle optics (10 atoms, 384 k-points, 124 bands, k·p interpolation between the k-points): 21 s on 16 vCPUs (AMD EPYC)."]}}